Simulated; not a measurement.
{"formula": "Ta2Co2GaSb", "space_group": "I-42d", "property": "piezoelectric response", "method": {"name": "r²SCAN, from the Berry phases and stresses of strained cells, the Born charges and the vibrations at Γ, at 0 K", "program": "dft", "known_error": "In our tests of r²SCAN on three crystals like wurtzite, d₃₃ was 2 to 20% from the measured one, and a soft crystal's coefficients, or those whose electrons' and atoms' parts largely cancel, can be much further off."}, "notes": ["The coefficients are the independent ones of one domain, in Voigt's notation, with x along a and y in the plane of a and b. e is for a held strain, and d for a free crystal. Both change sign in the inverted crystal.", "The values leave out spin–orbit coupling.", "The remaining notes are on the crystal's structure and ground state.", "In an intermetallic compound, boride, carbide or silicide of a transition metal, the gap in r²SCAN can be too wide as well as too narrow."], "values": {"largest_longitudinal_e_C_per_m2": 0.83, "largest_longitudinal_d_pC_per_N": 4.3, "largest_shear_d_pC_per_N": 7.4, "size_of_hydrostatic_d_pC_per_N": 0.0, "largest_longitudinal_g_mV_m_per_N": 16.2, "largest_thickness_coupling_k2_percent": 0.8, "largest_shear_thickness_coupling_k2_percent": 2.0, "largest_clamped_film_e31f_C_per_m2": 0.85, "largest_harvesting_figure_GPa": 2.8, "e_C_per_m2": {"e14": 0.71, "e36": 0.73}, "d_pC_per_N": {"d14": 7.3, "d36": 7.4}, "elastic_constants_GPa": {"C11": 340, "C12": 114, "C13": 113, "C33": 337, "C44": 97.1, "C66": 98.8}}, "structure": {"cell": {"a": 5.809, "c": 11.577}, "sites": [["Ta", "8c", 0, 0, 0.2428], ["Co", "8d", 0.2501, 0.25, 0.125], ["Ga", "4a", 0, 0, 0], ["Sb", "4b", 0, 0, 0.5]], "relaxed_in": "r²SCAN", "starting_structure": "a calculated one from the Open Quantum Materials Database"}, "ground_state": {"method": "r²SCAN", "program": "dft", "energy_above_hull_meV_per_atom": 0, "magnetic_order": "none"}, "notes_on_the_results": {"notes": ["The longitudinal e is largest in size along (x, y, z) = (0.58, 0.58, 0.58), at +0.83 C/m². Of that, +0.49 comes from the electrons with the atoms held, and +0.34 from the atoms' shifts, to which the vibration at 280 cm⁻¹ (74% Co and 20% Sb, by kinetic energy) gives +0.25.", "A plate's most nearly longitudinal thickness vibration has a coupling k² of up to 0.8%, with the plate's normal along (x, y, z) = (0.58, 0.58, 0.58). Along it, the static permittivity with the cell held is 29.1, and the stiffness against stretching is 319 GPa. A shear thickness vibration's k² is up to 2.0%, with the normal along (x, y, z) = (0.70, 0.00, 0.71). Its motion is along (x, y, z) = (0.00, 1.00, 0.00), with an e of 0.72 C/m² in size and a stiffness at zero field of 97.9 GPa. The static permittivity along that normal is 29.1.", "In a film that its substrate holds in the plane, the transverse coefficient e₃₁,f, which is the charge on its faces for a stretch in the plane, is up to 0.85 C/m² in size, with the film's normal along (x, y, z) = (0.41, 0.41, 0.81). With that normal, e₃₁,f is −0.85 C/m² for a stretch along (x, y, z) = (0.71, −0.71, 0.00), against −0.25 for one across that. Of the −0.85, −0.50 comes from the electrons with the atoms held, and −0.35 from the atoms' shifts, which follow the vibration at 258 cm⁻¹ (80% Co and 15% Ga, by kinetic energy). The harvesting figure e₃₁,f²/ε is up to 2.8 GPa, with the normal along (x, y, z) = (0.41, 0.41, 0.81), where the film's relative permittivity is 29.4.", "In size, the largest longitudinal d is 4.3 pC/N, along (x, y, z) = (0.58, 0.58, 0.58). The largest voltage coefficient g of a plate with electrodes on its faces, which is d over the free crystal's permittivity, both along its normal, is 16.2 mV m/N, along (x, y, z) = (0.58, 0.58, 0.58). The largest shear coefficient of any cut is 7.4 pC/N in size, with the field along c, and the shear in the plane normal to the field. The crystal isn't polar, so an equal pressure on all sides gives no polarisation."]}, "run_times": {"this_property": ["r²SCAN DFPT Γ-point phonons, permittivity and Born charges with their ground state (12 atoms, 147 k-points, further k-points of its own for the field's response): 1.8 min on 16 vCPUs (Intel Xeon).", "r²SCAN single point with Berry-phase polarisation, 5 runs (12 atoms, 6×6×6 k-mesh): 28 to 53 s each on 4 vCPUs (Intel Xeon), summing to 3.5 min.", "Together these used 42 vCPU-minutes."]}}